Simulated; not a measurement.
{"step": "AlH3I* → AlH3* + I*", "face": "Al₃Ti(110)", "about": "Part of a network of reactions for the thermal atomic layer deposition of Al3Ti on itself. The slab was cut from the crystal at rev-vdW-DF2's lattice (a = 3.833, c = 8.610 Å), and is 8.1 Å thick, with its lowest 57% of atoms held and Al outermost. In rev-vdW-DF2 it had the lowest surface energy of 23 endings of 9 low-index faces that aren't polar, each in its smallest cell, at chemical potentials midway between those of the film's equilibria with its two neighbouring solids. In rev-vdW-DF2's tests of this slab with Cl, CO and an adatom, a finer k-mesh than the energies' moved an energy of adsorption by up to 0.03 eV (1.9%), a wider cell (where the site was the same) by 0.007 eV (0.5%), and more held layers by 0.07 eV (4.5%), where the percentages are of those energies' mean size.", "method": "Plane-wave PAW DFT in our DFT code. rev-vdW-DF2 made the structures and vibrations, from starts that learned potentials proposed, and r²SCAN+rVV10, optB88-vdW and RPBE are single points on those structures. optB88-vdW is close kin to rev-vdW-DF2, so their agreement shows little, and RPBE has no dispersion, so it binds large fragments too weakly. A star marks what is adsorbed. Each fragment is alone in its cell on a clean face, where a film that grows is crowded and rough. Energies are electronic, with no zero-point energy unless they say so. The slab is Al66Ti18, with its lowest 48 atoms held, in a cell of 1.40 nm² by 25 Å, with a dipole correction. Its k-mesh is 2×2 shifted for structures and 3×3 shifted for energies, which are extrapolated from a Gaussian smearing of 0.2 eV. Each energy had a search for lower electronic states. rev-vdW-DF2's also tested for a magnet, and the other methods have spin only where it found one. Wavenumbers are with the slab held still, so by the reduced mass the stretch of a bond to one of its atoms is too low, by up to about half where that atom is much the lighter. Reactants and products are each at their lowest found, and apart, from runs that aren't among those timed here. Atoms count as bonded within 1.22 times the sum of their covalent radii plus 0.1 Å, and hollows of different stacking aren't told apart.", "search": "The learned potential PET-MAD began 18 scans and 40 guesses with the bonds half made, and refined the lowest, which it also tried at 24 other places. Another learned potential climbed from 32 copies of the lowest tops. DFT tried 2 of the lowest paths, and a lower one may exist. Moves between sites and conformers are taken to be faster than the step. One calculator jumped between all these structures, which is the likely cause of any warning on its trajectory's energy.", "known_errors": ["Against 15 barriers of small molecules on Ru, Rh, Ir and NiAl, derived from measurements (three are those of functionals that match molecular beams, one of them RPBE), the mean absolute error was 0.41 eV (46% of the mean size) in rev-vdW-DF2, 0.50 (55%) in r²SCAN+rVV10, 0.35 (39%) in optB88-vdW and 0.16 (18%) in RPBE. On average rev-vdW-DF2 put the 7 from the gas 0.56 eV (77%) too low, the 5 splittings on the surface 0.29 eV (31%) too low and the 3 recombinations 0.28 eV (22%) too high. In rev-vdW-DF2, 29 differences between them of over 0.2 eV (0.87 on average) were 58% off, and 86% had the right sign. So rev-vdW-DF2 missed our pass mark (0.2 eV and 25%, with differences under 50% off and 85% right in sign). RPBE met it. Trends between faces are barely tested. No measured case had a halogen, a precursor or a large ligand, or was on Mo or a silicide.", "In all 26 whole reactions that were checked against tabulated enthalpies (of metal halides, carbonyls and RuO₄), all four methods put the way from the gaseous precursor to the film too far uphill, by a mean 1.6 to 1.9 eV a molecule (47% to 57% of the mean size). Their spread doesn't show this error, and how it's shared among the steps is unknown.", "A random 162 steps were searched again on PET-MAD alone, about three times as hard and from another seed. In rev-vdW-DF2 its top was over 0.1 eV lower (about 14% of a typical barrier) in 24, and that much higher in 11. Only 10 of the lower ones were converged saddles that lead to the products, and those were at most 0.5 eV lower.", "As a test of the program alone, VASP made r²SCAN+rVV10 single points on the same structures for 1099 steps of smaller fragments without spin. Its barriers differed from our DFT code's by a mean 0.004 eV (0.6% of their mean size), and by at most 0.03."], "outcome": "The top is a saddle that was converged on DFT's forces, with a negative curvature along its mode. DFT relaxations from its two sides gave the structures before and after it. Those could stop at 0.05 eV/Å, so either may be a shelf and no true minimum.", "top_above_the_reactants_eV": {"rev-vdW-DF2": 0.27, "r²SCAN+rVV10": 0.31, "optB88-vdW": 0.26, "RPBE": 0.25, "range": "0.06 eV, 22% of their mean size (0.05 eV without RPBE)"}, "reaction_energy_eV": {"rev-vdW-DF2": 0.03, "r²SCAN+rVV10": 0.03, "optB88-vdW": -0.02, "RPBE": -0.06, "range": "0.09 eV, of values near zero (0.05 eV without RPBE)", "signs": "too near zero to tell"}, "rates": {"about": "By transition-state theory, at kT/h over the highest in free energy of the top and the two sides, with no tunnelling, diffusion or count of equivalent paths. Where two fragments meet, a constant is per site, and is to be multiplied by both coverages. The adsorbate's atoms vibrate harmonically on a rigid slab, with imaginary modes and those under 50 cm⁻¹ raised to that, which understates the entropy of what is loosely bound.", "°C": [200, 300, 400], "forward": {"rev-vdW-DF2_zero_point_change_to_the_top_eV": -0.03, "rev-vdW-DF2_prefactor_over_the_top_at_300_°C_per_s": "1.6e+12", "log10_rate_constant_per_s": {"rev-vdW-DF2": [9.6, 10.1, 10.4], "r²SCAN+rVV10": [9.2, 9.8, 10.1], "optB88-vdW": [9.7, 10.2, 10.5], "RPBE": [9.8, 10.3, 10.6], "range": [0.6, 0.5, 0.5], "range_without_RPBE": [0.5, 0.4, 0.4]}}, "backward": {"rev-vdW-DF2_zero_point_change_to_the_top_eV": -0.04, "rev-vdW-DF2_prefactor_over_the_top_at_300_°C_per_s": "8.3e+11", "log10_rate_constant_per_s": {"rev-vdW-DF2": [9.7, 10.1, 10.4], "r²SCAN+rVV10": [9.4, 9.9, 10.2], "optB88-vdW": [9.3, 9.8, 10.1], "RPBE": [9.0, 9.5, 9.8], "range": [0.7, 0.6, 0.6], "range_without_RPBE": [0.4, 0.3, 0.3]}}}, "in_rev-vdW-DF2": {"apart": {"AlH3I*": "Al to 2 Al and 1 Ti; H to 1 Al (×2); H to 1 Al and 1 Ti", "AlH3*": "Al to 2 Al and 1 Ti; H to 1 Al (×2)", "I*": "I to 2 Al"}, "along_the_path": {"before": {"eV_against_the_top_on_the_structures_mesh": -0.13, "parting_Al1–I5_Å": 2.74, "bonded": "Al to 4 Al and 1 Ti; H to 1 Al (×3); I to 1 Al"}, "top": {"eV_against_the_top_on_the_structures_mesh": 0.0, "parting_Al1–I5_Å": 3.38, "bonded": "Al to 4 Al and 1 Ti; H to 1 Al (×3); I to 2 Al"}, "after": {"eV_against_the_top_on_the_structures_mesh": -0.28, "parting_Al1–I5_Å": 3.93, "bonded": "Al to 2 Al and 1 Ti; H to 1 Al (×2); I to 2 Al"}}, "at_the_top": {"bonds_to_the_slab_Å": {"Al1–Al(s)": [2.64, 2.69, 2.75, 3.0], "Al1–Ti(s)": [2.68], "H2–Al(s)": [1.95], "H3–Al(s)": [1.78], "H4–Al(s)": [1.85], "I5–Al(s)": [2.74, 3.11]}, "own_bonds_Å": {"Al1–H2": 1.74, "Al1–H3": 1.77, "Al1–H4": 1.77}, "bader_charge_e": -1.8, "bader_charges_e": {"Al1": 1.31, "H2": -0.8, "H3": -0.84, "H4": -0.82, "I5": -0.66}, "work_function_eV": {"clean": 4.3, "with_it": 4.54}, "d_band_centre_of_the_bonded_atoms_when_clean_eV": 1.23, "largest_move_of_a_slab_atom_Å": 0.19, "wavenumbers_cm-1": "28i 32 100 184 206 254 507 555 592 693 842 1147 1215 1231 1271", "structure_Å": "Al1 0.00 0.00 1.26; H2 -0.95 -1.33 1.87; H3 -1.15 1.27 1.71; H4 1.25 1.13 1.78; I5 2.43 -1.98 2.54; Ti(s) 0.15 -0.16 -1.41; Al(s) 1.52 1.90 0.12; Al(s) -1.22 -2.19 0.15; Al(s) -1.28 1.98 0.07; Al(s) 1.49 -2.26 -0.02; Al(s) 4.22 -2.29 0.02"}}, "run_times": ["a search for a fragment's poses with the learned potential PET-MAD (89 atoms): 177 s on 16 vCPUs (AMD EPYC).", "a search for a step's saddles with the learned potential PET-MAD (89 atoms): 820 s on 16 vCPUs (AMD EPYC).", "rev-vdW-DF2 search for a saddle and its ends in our DFT code, with the learned potential PET-MAD choosing the steps (89 atoms): 416 s on 16 vCPUs (AMD EPYC).", "rev-vdW-DF2 relaxation of a slab in our DFT code (84 atoms): 22 s on 16 vCPUs (AMD EPYC).", "rev-vdW-DF2 single point on a slab in our DFT code, with a search for lower electronic states, 3 runs (84 to 89 atoms): 16 to 228 s each on 16 vCPUs (AMD EPYC).", "r²SCAN+rVV10 single point on a slab in our DFT code, with a search for lower electronic states, 2 runs (84 to 89 atoms): 87 to 102 s each on 16 vCPUs (AMD EPYC).", "optB88-vdW single point on a slab in our DFT code, with a search for lower electronic states, 2 runs (84 to 89 atoms): 23 to 34 s each on 16 vCPUs (AMD EPYC).", "RPBE single point on a slab in our DFT code, with a search for lower electronic states, 2 runs (84 to 89 atoms): 21 to 30 s each on 16 vCPUs (AMD EPYC).", "searches for saddles and their ends with a learned potential, and not DFT (89 atoms): 6 s on one shared H100.", "rev-vdW-DF2 force constants of an adsorbate by finite differences in our DFT code (89 atoms): 287 s on 16 vCPUs (AMD EPYC)."]}